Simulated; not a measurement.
{"formula": "Y2SnI2", "space_group": "P-3m1", "property": "spin–orbit splittings at the band edges", "method": {"name": "r²SCAN with spin–orbit coupling", "program": "dft", "known_error": "In our tests on 11 semiconductors with no atom heavier than tellurium, r²SCAN's split-off energies were typically 5% under the measured ones (in Carrier and Wei, arXiv:cond-mat/0403409), while its gaps are usually too narrow, and its spin splittings have had only one test against measurement (Sakano et al., arXiv:1205.3005)."}, "notes": ["The bands, and so the gap, were made self-consistent with spin–orbit coupling, with no atom moved."], "caution": "The crystal's structure or ground state is in some doubt; see the notes after the results.", "structure": {"cell": {"a": 4.363, "c": 10.677}, "sites": [["Y", "2d", "1/3", "2/3", 0.158], ["Sn", "1a", 0, 0, 0], ["I", "2d", "1/3", "2/3", 0.6615]], "relaxed_in": "r²SCAN+rVV10", "starting_structure": "a calculated one from the Alexandria database"}, "values": {"r²SCAN_gap_without_the_coupling_eV": 0.11, "r²SCAN_gap_with_the_coupling_eV": 0.0}, "ground_state": {"method": "r²SCAN+rVV10", "program": "dft", "energy_above_hull_meV_per_atom": 0, "magnetic_order": "none"}, "notes_on_the_results": {"notes": ["With the coupling any gap is under 0.05 eV in this functional, so there are no band edges to tell of.", "HSE06 with the coupling keeps a gap, of 0.06 eV.", "The remaining notes are on the crystal's structure and ground state.", "In r²SCAN+rVV10, a gap as narrow as this crystal's is often half the real one, or less.", "Spin–orbit coupling takes the ground state's density of states at the Fermi level from 0.00 to 0.04 per eV per atom."]}, "run_times": {"this_property": ["r²SCAN single point, 2 runs (5 atoms): 6 s (81 k-points) and 12 s (243 k-points) on 4 vCPUs (Intel Xeon).", "r²SCAN single point with band energies, 2 runs (5 atoms, 144 k-points): 7 s (bands at 8 k-points) and 15 s (bands at 70 k-points) on 4 vCPUs (Intel Xeon).", "r²SCAN+SOC single point with band energies (5 atoms, 72 k-points, with a search for the band edges over many further k-points): 4 s on 16 vCPUs (AMD EPYC).", "Together these used 3.7 vCPU-minutes."]}}